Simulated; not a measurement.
{"series": "Ions by the loss of X from Al(NH2)X2, in the gas", "what_changes": "the ligand X", "about": "These values are gathered from the members' own records, and the series may have further members that aren't given here. A pair of members is compared in the methods that have both. The methods disagree on it if two put it in opposite orders, each by more than any stated margin, and it's otherwise too close to tell if one is within that margin. Signs are counted likewise. A percentage is null where the mean size is within the margin. Agreement between methods doesn't show that they're right.", "quantities": [{"quantity": "the threshold at 0 K of dissociative attachment, with the electron on what is lost, in eV", "methods_and_checks": ["A threshold is the least energy that an electron has to bring for the parts at rest, with no barrier or resonance calculated, and a negative one means that the step gives out energy. Single points in PySCF, in a triple-zeta basis with diffuse functions (quadruple zeta for CCSD(T)), on ωB97X-D3(BJ) structures, with a shared spin–orbit shift and, unless the value is vertical, zero-point energy. A member may never have been made. Each ion has the lowest form that any start reached. Other isomers weren't searched for, and may lie lower. Thresholds of attachment aren't checked against measurements."], "members": [{"member": "e⁻ + AlH2(NH2) → AlH(NH2) + H⁻ (X = H)", "ωB97M-V": 2.96, "PBE0-D3(BJ)": 2.85, "r²SCAN-D4": 2.79, "B2GP-PLYP-D3(BJ)": 3.06, "CCSD(T)": 2.93}, {"member": "e⁻ + AlMe2(NH2) → AlMe(NH2) + CH3⁻ (X = Me)", "ωB97M-V": 3.64, "PBE0-D3(BJ)": 3.5, "r²SCAN-D4": 3.42, "B2GP-PLYP-D3(BJ)": 3.55, "CCSD(T)": 3.52}, {"member": "e⁻ + AlF2(NH2) → AlF(NH2) + F⁻ (X = F)", "ωB97M-V": 3.49, "PBE0-D3(BJ)": 3.29, "r²SCAN-D4": 3.34, "B2GP-PLYP-D3(BJ)": 3.38, "CCSD(T)": 3.48}, {"member": "e⁻ + AlCl2(NH2) → AlCl(NH2) + Cl⁻ (X = Cl)", "ωB97M-V": 1.6, "PBE0-D3(BJ)": 1.44, "r²SCAN-D4": 1.43, "B2GP-PLYP-D3(BJ)": 1.53, "CCSD(T)": 1.58}], "agreement": {"margin": 0.05, "all methods": {"on_each_member's_sign": {"agree": 4, "disagree": 0}, "on_each_pair's_order": {"agree": 5, "disagree": 0, "too_close_to_tell": 1}}, "PBE0-D3(BJ) against ωB97M-V": {"on_each_member's_sign": {"agree": 4, "disagree": 0}, "on_each_pair's_order": {"agree": 6, "disagree": 0}, "mean_difference": -0.153, "mean_absolute_difference_as_percent_of_the_mean_size": 5.2, "mean_absolute_difference_in_changes_between_members_as_percent_of_their_mean_size": 4.4}, "r²SCAN-D4 against ωB97M-V": {"on_each_member's_sign": {"agree": 4, "disagree": 0}, "on_each_pair's_order": {"agree": 6, "disagree": 0}, "mean_difference": -0.178, "mean_absolute_difference_as_percent_of_the_mean_size": 6.1, "mean_absolute_difference_in_changes_between_members_as_percent_of_their_mean_size": 3.2}, "B2GP-PLYP-D3(BJ) against ωB97M-V": {"on_each_member's_sign": {"agree": 4, "disagree": 0}, "on_each_pair's_order": {"agree": 6, "disagree": 0}, "mean_difference": -0.0425, "mean_absolute_difference_as_percent_of_the_mean_size": 3.2, "mean_absolute_difference_in_changes_between_members_as_percent_of_their_mean_size": 9.8}, "CCSD(T) against ωB97M-V": {"on_each_member's_sign": {"agree": 4, "disagree": 0}, "on_each_pair's_order": {"agree": 5, "disagree": 0, "too_close_to_tell": 1}, "mean_difference": -0.045, "mean_absolute_difference_as_percent_of_the_mean_size": 1.5, "mean_absolute_difference_in_changes_between_members_as_percent_of_their_mean_size": 5.1}}}, {"quantity": "the threshold at 0 K of dissociative ionisation, in eV", "methods_and_checks": ["A threshold is the least energy that an electron has to bring for the parts at rest, with no barrier or resonance calculated, and a negative one means that the step gives out energy. Single points in PySCF, in a triple-zeta basis with diffuse functions (quadruple zeta for CCSD(T)), on ωB97X-D3(BJ) structures, with a shared spin–orbit shift and, unless the value is vertical, zero-point energy. A member may never have been made. Each ion has the lowest form that any start reached. Other isomers weren't searched for, and may lie lower. The check that follows covers only the members that are marked as within it. On 16 measured thresholds of dissociative ionisation (of halomethanes, three hydrides and three carbonyls), ωB97M-V is off by a mean of 0.25 eV (2.1%), which passes the limit of 3% that was set beforehand, as do its trends."], "members": [{"member": "e⁻ + AlH2(NH2) → AlH(NH2)⁺ + H + 2 e⁻ (X = H)", "ωB97M-V": 10.43, "PBE0-D3(BJ)": 10.39, "r²SCAN-D4": 10.49, "B2GP-PLYP-D3(BJ)": 10.39, "CCSD(T)": 10.52}, {"member": "e⁻ + AlMe2(NH2) → AlMe(NH2)⁺ + CH3 + 2 e⁻ (X = Me)", "ωB97M-V": 9.93, "PBE0-D3(BJ)": 9.89, "r²SCAN-D4": 9.82, "B2GP-PLYP-D3(BJ)": 9.86, "CCSD(T)": 9.99}, {"member": "e⁻ + AlF2(NH2) → AlF(NH2)⁺ + F + 2 e⁻ (X = F)", "ωB97M-V": 14.28, "PBE0-D3(BJ)": 14.2, "r²SCAN-D4": 14.36, "B2GP-PLYP-D3(BJ)": 14.32, "CCSD(T)": 14.41}, {"member": "e⁻ + AlCl2(NH2) → AlCl(NH2)⁺ + Cl + 2 e⁻ (X = Cl)", "ωB97M-V": 12.34, "PBE0-D3(BJ)": 12.34, "r²SCAN-D4": 12.43, "B2GP-PLYP-D3(BJ)": 12.31, "CCSD(T)": 12.4}], "agreement": {"margin": 0.05, "all methods": {"on_each_member's_sign": {"agree": 4, "disagree": 0}, "on_each_pair's_order": {"agree": 6, "disagree": 0}}, "PBE0-D3(BJ) against ωB97M-V": {"on_each_member's_sign": {"agree": 4, "disagree": 0}, "on_each_pair's_order": {"agree": 6, "disagree": 0}, "mean_difference": -0.04, "mean_absolute_difference_as_percent_of_the_mean_size": 0.3, "mean_absolute_difference_in_changes_between_members_as_percent_of_their_mean_size": 1.6}, "r²SCAN-D4 against ωB97M-V": {"on_each_member's_sign": {"agree": 4, "disagree": 0}, "on_each_pair's_order": {"agree": 6, "disagree": 0}, "mean_difference": 0.03, "mean_absolute_difference_as_percent_of_the_mean_size": 0.7, "mean_absolute_difference_in_changes_between_members_as_percent_of_their_mean_size": 4.1}, "B2GP-PLYP-D3(BJ) against ωB97M-V": {"on_each_member's_sign": {"agree": 4, "disagree": 0}, "on_each_pair's_order": {"agree": 6, "disagree": 0}, "mean_difference": -0.025, "mean_absolute_difference_as_percent_of_the_mean_size": 0.4, "mean_absolute_difference_in_changes_between_members_as_percent_of_their_mean_size": 2.3}, "CCSD(T) against ωB97M-V": {"on_each_member's_sign": {"agree": 4, "disagree": 0}, "on_each_pair's_order": {"agree": 6, "disagree": 0}, "mean_difference": 0.085, "mean_absolute_difference_as_percent_of_the_mean_size": 0.7, "mean_absolute_difference_in_changes_between_members_as_percent_of_their_mean_size": 1.6}}}, {"quantity": "the threshold at 0 K of dissociative attachment, with the electron on what remains, in eV", "methods_and_checks": ["A threshold is the least energy that an electron has to bring for the parts at rest, with no barrier or resonance calculated, and a negative one means that the step gives out energy. Single points in PySCF, in a triple-zeta basis with diffuse functions (quadruple zeta for CCSD(T)), on ωB97X-D3(BJ) structures, with a shared spin–orbit shift and, unless the value is vertical, zero-point energy. A member may never have been made. Each ion has the lowest form that any start reached. Other isomers weren't searched for, and may lie lower. Thresholds of attachment aren't checked against measurements."], "members": [{"member": "e⁻ + AlH2(NH2) → AlH(NH2)⁻ + H (X = H)", "ωB97M-V": 2.7, "PBE0-D3(BJ)": 2.57, "r²SCAN-D4": 2.67, "B2GP-PLYP-D3(BJ)": 2.73, "CCSD(T)": 2.66}, {"member": "e⁻ + AlMe2(NH2) → AlMe(NH2)⁻ + CH3 (X = Me)", "ωB97M-V": 2.7, "PBE0-D3(BJ)": 2.6, "r²SCAN-D4": 2.53, "B2GP-PLYP-D3(BJ)": 2.65, "CCSD(T)": 2.57}, {"member": "e⁻ + AlF2(NH2) → AlF(NH2)⁻ + F (X = F)", "ωB97M-V": 5.29, "PBE0-D3(BJ)": 5.15, "r²SCAN-D4": 5.36, "B2GP-PLYP-D3(BJ)": 5.38, "CCSD(T)": 5.34}, {"member": "e⁻ + AlCl2(NH2) → AlCl(NH2)⁻ + Cl (X = Cl)", "ωB97M-V": 3.39, "PBE0-D3(BJ)": 3.37, "r²SCAN-D4": 3.51, "B2GP-PLYP-D3(BJ)": 3.42, "CCSD(T)": 3.37}], "agreement": {"margin": 0.05, "all methods": {"on_each_member's_sign": {"agree": 4, "disagree": 0}, "on_each_pair's_order": {"agree": 5, "disagree": 0, "too_close_to_tell": 1}}, "PBE0-D3(BJ) against ωB97M-V": {"on_each_member's_sign": {"agree": 4, "disagree": 0}, "on_each_pair's_order": {"agree": 5, "disagree": 0, "too_close_to_tell": 1}, "mean_difference": -0.0975, "mean_absolute_difference_as_percent_of_the_mean_size": 2.8, "mean_absolute_difference_in_changes_between_members_as_percent_of_their_mean_size": 4.6}, "r²SCAN-D4 against ωB97M-V": {"on_each_member's_sign": {"agree": 4, "disagree": 0}, "on_each_pair's_order": {"agree": 5, "disagree": 0, "too_close_to_tell": 1}, "mean_difference": -0.0025, "mean_absolute_difference_as_percent_of_the_mean_size": 2.8, "mean_absolute_difference_in_changes_between_members_as_percent_of_their_mean_size": 11.5}, "B2GP-PLYP-D3(BJ) against ωB97M-V": {"on_each_member's_sign": {"agree": 4, "disagree": 0}, "on_each_pair's_order": {"agree": 5, "disagree": 0, "too_close_to_tell": 1}, "mean_difference": 0.025, "mean_absolute_difference_as_percent_of_the_mean_size": 1.4, "mean_absolute_difference_in_changes_between_members_as_percent_of_their_mean_size": 5.0}, "CCSD(T) against ωB97M-V": {"on_each_member's_sign": {"agree": 4, "disagree": 0}, "on_each_pair's_order": {"agree": 5, "disagree": 0, "too_close_to_tell": 1}, "mean_difference": -0.035, "mean_absolute_difference_as_percent_of_the_mean_size": 1.7, "mean_absolute_difference_in_changes_between_members_as_percent_of_their_mean_size": 6.6}}}]}